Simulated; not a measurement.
{"formula": "K4NiO4", "space_group": "P4_2/nmc", "property": "Bader charges", "method": {"name": "r²SCAN+U (U = 2.4 eV on Ni), with Bader's analysis of the density", "program": "our DFT code", "known_error": "In our tests on over 100 crystals, our DFT code's and VASP's mean charges of an element differed by 0.01 e in the median, and by about 0.3 e at most, in perchlorates, where our DFT code's match a calculation with all the electrons."}, "notes": ["A Bader charge is not an oxidation state: in a salt it's usually smaller, and in an alloy it also counts how the atoms share the space.", "Our own script averages the atoms' charges, and gives any maximum of the density on a bond between two like atoms of a non-metal or metalloid to those atoms.", "The remaining notes are on the crystal's structure and ground state.", "In our tests on oxides, the gap in r²SCAN with a U missed measured ones by 0.5 eV on average, and was about as often too wide as too narrow.", "r²SCAN+U can choose the wrong magnetic order, or give one to a crystal that really has none."], "structure": {"origin_choice": 2, "cell": {"a": 7.375, "c": 5.831}, "sites": [["K", "8g", 0.25, 0.0308, 0.6156], ["Ni", "2a", 0.75, 0.25, 0.75], ["O", "8g", 0.25, 0.5462, 0.0741]], "relaxed_in": "r²SCAN+U (U = 2.4 eV on Ni)", "starting_structure": "a calculated one from the Alexandria database"}, "values": {"mean_charges_e": {"K": 0.82, "Ni": 1.44, "O": -1.18}, "mean_basin_volumes_Å3": {"K": 19.4, "Ni": 8.7, "O": 18.1}}, "ground_state": {"method": "r²SCAN+U", "program": "our DFT code", "energy_above_hull_meV_per_atom": 67, "magnetic_order": "antiferromagnetic"}, "run_times": {"this_property": ["Our DFT code, r²SCAN+U single point with Bader charges (18 atoms, 175 k-points, spin-polarised): 44 s on 16 vCPUs (Intel Xeon)."]}}